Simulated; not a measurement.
{"formula": "LaAu4In3", "space_group": "R-3m", "property": "orbital make-up of the electronic states", "method": {"name": "r²SCAN, with Löwdin's projections of the states", "program": "our DFT code", "known_error": "In our tests on 61 crystals, our DFT code and VASP agreed within 0.05 eV on a centre and 1 point on a share nine times in ten, but another choice of orbitals often changes a share by 10 to 60% of itself, and typically moves a centre by 0.1 eV, or by 0.3 for an early metal's d and 0.7 for a metal's p."}, "notes": ["Our DFT code projects the states on free atoms' orbitals, made orthogonal by Löwdin's method, and our own script averages over energy, so counts and shares are approximate.", "A shell's centre is the mean energy of the middle 80% of its filled states, over all its element's atoms, and its marks are the means around their 10% and 90% points. Its count includes its share of the bonds, so a formally empty shell has one too.", "Energies are from the Fermi level, and states are counted down to −12 eV, or −17 for La 5d, In 5s and In 5p. A shell may have gaps between its marks, so its centre is a mean and needn't be a level. Weight in a distant band can pull a mark far out, and the centre too.", "Densities of states are of both spins, and are converged to about 5%, except beside narrow peaks and in dips. Those at the Fermi level are averaged over about 0.1 eV, so beside a steep edge they take in its tail.", "The rest of the states lies in shells that aren't named, such as most elements' outer s, or in no orbital, as between the atoms. Most metals' empty p shells aren't projected on, so their neighbours' counts and shares take in part of that weight.", "The d shell of La is wide enough to take in part of the neighbours' states, so its weight in the filled states and at the Fermi level can be too high.", "The f shell of La is empty in the free atom, so its count is mixed in from other states, and its weight in the filled states and at the Fermi level depends much on the projection.", "These states are calculated without spin–orbit coupling, which would split Au 5d and In 5p."], "structure": {"cell": {"a": 4.608, "c": 29.297}, "sites": [["La", "3a", 0, 0, 0], ["Au", "6c", 0, 0, 0.1282], ["Au", "6c", 0, 0, 0.3913], ["In", "3b", 0, 0, 0.5], ["In", "6c", 0, 0, 0.2452]], "relaxed_in": "r²SCAN", "starting_structure": "a calculated one from the Alexandria database"}, "values": {"filled_shells": {"La 5d": {"electrons_per_atom": 2.1, "centre_eV": -2.61, "lower_mark_eV": -6.0, "upper_mark_eV": -0.3}, "La 4f": {"electrons_per_atom": 0.2, "centre_eV": -2.2, "lower_mark_eV": -5.2, "upper_mark_eV": -0.2}, "Au 5d": {"electrons_per_atom": 9.6, "centre_eV": -4.85, "lower_mark_eV": -5.9, "upper_mark_eV": -3.8}, "In 5s": {"electrons_per_atom": 1.3, "centre_eV": -5.66, "lower_mark_eV": -8.7, "upper_mark_eV": -1.2}, "In 5p": {"electrons_per_atom": 2.2, "centre_eV": -3.68, "lower_mark_eV": -7.4, "upper_mark_eV": -0.5}}, "states_at_the_fermi_level_per_eV_per_atom": 0.41, "mean_states_per_eV_per_atom_in_ranges_from_the_fermi_level": {"−1.5 to 0 eV": 0.37, "−0.3 to 0 eV": 0.36, "0 to 0.3 eV": 0.39, "0 to 1.5 eV": 0.38}, "shares_at_the_fermi_level_percent": {"In 5p": 44, "La 5d": 23, "Au 5d": 9, "In 5s": 6, "La 4f": 3, "the rest": 15}, "states_at_the_fermi_level_per_eV_per_atom_of_its_element": {"La 5d": 0.75, "La 4f": 0.1, "Au 5d": 0.077, "In 5s": 0.064, "In 5p": 0.48}}, "ground_state": {"method": "r²SCAN", "program": "our DFT code", "energy_above_hull_meV_per_atom": 63, "magnetic_order": "none"}, "notes_on_the_results": {"notes": ["Within 1.5 eV of the Fermi level the density of states, per eV and atom and averaged over about 0.1 eV, is highest (0.64) at the upper end of that range. Within 1.5 eV of the Fermi level it is lowest (0.23) at +1.15 eV."]}, "run_times": {"this_property": ["Our DFT code, r²SCAN single point with density of states (8 atoms, 9×9×9 k-mesh, 17×17×17 k-mesh for the density of states): 31 s on 16 vCPUs (AMD EPYC)."]}}